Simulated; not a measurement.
{"material": "Ag(001) on Re-ended ReB₂(0001) (rhenium diboride structure)", "family": "metal films on borides", "design": {"metal": "Ag(001)", "substrate": "ReB2(0001):Re"}, "interface": "Ag(001) on Re-ended ReB₂(0001) (rhenium diboride structure)", "metal_structure": "fcc", "model": "A clean film on a clean face, at 0 K. It is strained to a common cell with at least six of its atoms to a layer, and never to a smaller one or a multiple of that, even where the two lattices match, so it usually meets the face at many different sites. The work of adhesion is the work to part them, or twice the metal's surface energy if that is less. The contact angle follows from it by the Young–Dupré equation.", "method": "r²SCAN+rVV10 with PAW at 450 eV, in the DFT code. The learned potential PET-MAD searched for the face's reconstruction and the film's placing, and DFT relaxed the lowest that it found, with the ceramic's lower half held and the film's outer layers rigid. There is no dipole correction. Each material's crystal and surface energy, and an insulator's band edges, were calculated once beforehand, and aren't among this design's timed runs.", "check_against_measurements": {"summary": "The work of adhesion was compared with published wetting, mostly read at second hand (Samsonov 1973, Passerone 2006 and 2007, and others). Nearly all is of liquid drops, whose works were divided by 0.78, the median ratio of the liquids' measured tensions to the calculated surface energies. On 18 pairs, changes were 1.21 J/m² off, against 1.36 for predicting none. All 18 were calculated to wet fully, though 13 were measured at over 90°, perhaps on oxidised faces. Each value is then twice the metal's surface energy, whatever the substrate. With one disputed pair, Cu on TiB₂, the method is no better than predicting no change. The height is unchecked. Those pairs are all on TiB₂, ZrB₂ and HfB₂, so the other borides are unchecked, as are films of Sb, Bi and compounds.", "properties": {"work of adhesion": {"bar": "missed, with an error in a change of 1.21 J/m² where at most 0.45 was allowed, and 55% of signs right where 80% were needed", "least_change_taken_as_resolved": "1.3 J/m²"}}}, "warnings": ["This face's ending names its highest atoms, or an ionic crystal's highest cation, which needn't make up its whole outer plane."], "work_of_adhesion_J_per_m2": 2.59, "work_to_part_J_per_m2": 2.85, "work_to_part_before_sides_relax_J_per_m2": 3.0, "work_to_part_by_PET_MAD_J_per_m2": 2.8, "given_back_as_sides_relax_J_per_m2": {"film": 0.1, "ceramic": 0.05}, "contact_angle_degrees": 0, "metal_surface_energy_J_per_m2": 1.29, "ceramic_surface_energy_mean_of_both_faces_J_per_m2": 4.27, "first_layer_above_highest_ceramic_atom_angstrom": 2.4, "first_layer_to_nearest_ceramic_atom": {"Ag–Re": {"least_angstrom": 2.7, "mean_angstrom": 2.77, "film_atoms": 11, "film_atoms_near_the_least": 11, "near_means_within_angstrom": 0.35}, "Ag–B": {"least_angstrom": 3.79, "mean_angstrom": 3.95, "film_atoms": 11, "film_atoms_near_the_least": 11, "near_means_within_angstrom": 0.35}}, "in_the_top_angstrom_of_a_cell_of_the_bare_face": "1 Re", "area_angstrom2": 87.2, "film_principal_strains": [0.0054, -0.0502], "angle_as_laid_between_film_shortest_in_plane_bond_and_face_shortest_repeat_degrees": 13.9, "k_mesh": [3, 3, 1], "crystals": ["ReB₂ is indexed in P63/mmc, with a = 2.897 Å, c = 7.457 Å, as DFT relaxed it. It started from the Crystallography Open Database's entry 2310090, which PET-MAD relaxed first."], "structure_relaxed_by_PET_MAD": {"cell_angstrom": [[4.346, 7.527, 0.0], [-10.14, 2.509, 0.0], [0.0, 0.0, 32.659]], "elements": ["Re", "Re", "Re", "Re", "Re", "Re", "Re", "Re", "Re", "Re", "Re", "Re", "B", "B", "B", "B", "B", "B", "B", "B", "B", "B", "B", "B", "B", "B", "B", "B", "B", "B", "B", "B", "B", "B", "B", "B", "Re", "Re", "Re", "Re", "Re", "Re", "Re", "Re", "Re", "Re", "Re", "Re", "B", "B", "B", "B", "B", "B", "B", "B", "B", "B", "B", "B", "B", "B", "B", "B", "B", "B", "B", "B", "B", "B", "B", "B", "Re", "Re", "Re", "Re", "Re", "Re", "Re", "Re", "Re", "Re", "Re", "Re", "B", "B", "B", "B", "B", "B", "B", "B", "B", "B", "B", "B", "B", "B", "B", "B", "B", "B", "B", "B", "B", "B", "B", "B", "Re", "Re", "Re", "Re", "Re", "Re", "Re", "Re", "Re", "Re", "Re", "Re", "B", "B", "B", "B", "B", "B", "B", "B", "B", "B", "B", "B", "B", "B", "B", "B", "B", "B", "B", "B", "B", "B", "B", "B", "Ag", "Ag", "Ag", "Ag", "Ag", "Ag", "Ag", "Ag", "Ag", "Ag", "Ag", "Ag", "Ag", "Ag", "Ag", "Ag", "Ag", "Ag", "Ag", "Ag", "Ag", "Ag", "Ag", "Ag", "Ag", "Ag", "Ag", "Ag", "Ag", "Ag", "Ag", "Ag", "Ag", "Ag", "Ag", "Ag", "Ag", "Ag", "Ag", "Ag", "Ag", "Ag", "Ag", "Ag"], "positions_angstrom": [[-5.87, 6.692, 18.277], [-2.929, 6.685, 18.32], [0.038, 6.657, 18.291], [-7.245, 4.087, 18.275], [-4.388, 4.206, 18.294], [-1.423, 4.18, 18.324], [1.519, 4.174, 18.276], [-4.383, 9.16, 18.279], [-5.78, 1.618, 18.29], [-2.911, 1.71, 18.293], [0.035, 1.698, 18.28], [2.889, 6.765, 18.276], [-7.244, 5.808, 16.84], [-4.367, 5.86, 16.868], [-1.453, 5.852, 16.885], [-8.699, 3.32, 16.848], [-5.789, 3.313, 16.856], [-2.901, 3.368, 16.879], [0.015, 3.357, 16.866], [-5.818, 8.362, 16.85], [-2.906, 8.344, 16.867], [0.012, 8.349, 16.864], [-1.447, 0.872, 16.859], [1.466, 5.852, 16.855], [-5.805, 6.684, 16.135], [-2.902, 6.682, 16.157], [0.004, 6.683, 16.148], [-7.243, 4.154, 16.132], [-4.351, 4.182, 16.148], [-1.447, 4.186, 16.161], [1.456, 4.177, 16.135], [-4.354, 9.185, 16.137], [-5.792, 1.653, 16.144], [-2.9, 1.686, 16.148], [0.004, 1.681, 16.139], [2.895, 6.707, 16.137], [-7.243, 5.844, 14.621], [-4.348, 5.852, 14.631], [-1.449, 5.852, 14.638], [-8.694, 3.337, 14.623], [-5.792, 3.334, 14.628], [-2.897, 3.35, 14.636], [0.001, 3.348, 14.63], [-5.799, 8.361, 14.623], [-2.898, 8.355, 14.632], [0.003, 8.359, 14.631], [-1.449, 0.844, 14.628], [1.451, 5.855, 14.625], [-5.797, 6.688, 13.109], [-2.899, 6.687, 13.114], [-0.002, 6.688, 13.113], [-7.244, 4.175, 13.108], [-4.347, 4.18, 13.113], [-1.45, 4.182, 13.115], [1.448, 4.18, 13.11], [-4.348, 9.195, 13.11], [-5.795, 1.667, 13.112], [-2.899, 1.674, 13.113], [-0.001, 1.673, 13.11], [2.895, 6.692, 13.11], [-7.245, 5.852, 12.393], [-4.347, 5.853, 12.398], [-1.45, 5.854, 12.401], [-8.694, 3.343, 12.394], [-5.795, 3.342, 12.396], [-2.899, 3.346, 12.4], [-0.002, 3.346, 12.397], [-5.797, 8.362, 12.394], [-2.899, 8.361, 12.398], [-0.001, 8.362, 12.398], [-1.451, 0.837, 12.396], [1.447, 5.854, 12.395], [-5.794, 6.691, 10.878], [-2.897, 6.691, 10.878], [0.0, 6.691, 10.878], [-7.243, 4.182, 10.878], [-4.346, 4.182, 10.878], [-1.449, 4.182, 10.878], [1.449, 4.182, 10.878], [-4.346, 9.2, 10.878], [-5.794, 1.673, 10.878], [-2.897, 1.673, 10.878], [0.0, 1.673, 10.878], [2.897, 6.691, 10.878], [-7.243, 5.854, 9.368], [-4.346, 5.854, 9.368], [-1.448, 5.854, 9.368], [-8.691, 3.345, 9.368], [-5.794, 3.345, 9.368], [-2.897, 3.345, 9.368], [0.0, 3.345, 9.368], [-5.794, 8.363, 9.368], [-2.897, 8.363, 9.368], [0.0, 8.363, 9.368], [-1.448, 0.836, 9.368], [1.449, 5.854, 9.368], [-5.794, 6.69, 8.676], [-2.897, 6.69, 8.676], [0.0, 6.69, 8.676], [-7.243, 4.182, 8.676], [-4.345, 4.182, 8.676], [-1.448, 4.182, 8.676], [1.449, 4.182, 8.676], [-4.345, 9.2, 8.676], [-5.794, 1.672, 8.676], [-2.897, 1.672, 8.676], [0.0, 1.672, 8.676], [2.898, 6.69, 8.676], [-7.242, 5.854, 7.167], [-4.345, 5.854, 7.167], [-1.448, 5.854, 7.167], [-8.691, 3.345, 7.167], [-5.794, 3.345, 7.167], [-2.896, 3.345, 7.167], [0.001, 3.345, 7.167], [-5.794, 8.363, 7.167], [-2.896, 8.363, 7.167], [0.001, 8.363, 7.167], [-1.448, 0.836, 7.167], [1.45, 5.854, 7.167], [-7.242, 7.526, 5.5], [-4.345, 7.526, 5.5], [-1.448, 7.526, 5.5], [-8.691, 5.017, 5.5], [-5.794, 5.017, 5.5], [-2.896, 5.017, 5.5], [0.001, 5.017, 5.5], [-5.794, 10.036, 5.5], [-7.242, 2.508, 5.5], [-4.345, 2.508, 5.5], [-1.448, 2.508, 5.5], [1.45, 7.526, 5.5], [1.45, 4.181, 5.547], [-5.793, 6.69, 5.547], [-2.896, 6.69, 5.547], [0.001, 1.672, 5.547], [-7.242, 4.181, 5.547], [-4.345, 4.181, 5.547], [-1.448, 4.181, 5.547], [2.898, 6.69, 5.547], [-4.345, 9.199, 5.547], [-5.793, 1.672, 5.547], [-2.896, 1.672, 5.547], [0.001, 6.69, 5.547], [-13.186, 11.033, 20.731], [-5.038, 10.434, 20.754], [-7.045, 8.167, 20.778], [-9.11, 10.374, 20.738], [-11.244, 13.014, 20.73], [-13.227, 15.208, 20.779], [-7.091, 12.27, 20.744], [-8.826, 14.343, 20.778], [-14.96, 8.884, 20.792], [-5.318, 14.415, 20.805], [-11.468, 8.933, 20.768], [-13.25, 8.934, 23.014], [-15.218, 10.953, 22.911], [-7.242, 6.654, 23.086], [-9.262, 8.683, 22.974], [-11.213, 10.815, 22.901], [-13.183, 12.89, 22.923], [-7.093, 10.426, 22.911], [-9.078, 12.502, 22.917], [-11.025, 14.646, 22.99], [-5.05, 12.37, 22.926], [-7.032, 14.379, 23.018], [-13.235, 10.862, 25.122], [-5.07, 10.406, 25.122], [-7.177, 8.581, 25.122], [-9.152, 10.634, 25.122], [-11.128, 12.687, 25.122], [-13.103, 14.74, 25.122], [-7.045, 12.459, 25.122], [-9.02, 14.512, 25.122], [-15.342, 9.037, 25.122], [-4.938, 14.284, 25.122], [-11.259, 8.809, 25.122], [-13.3, 8.923, 27.159], [-15.276, 10.976, 27.159], [-7.243, 6.642, 27.159], [-9.218, 8.695, 27.159], [-11.193, 10.748, 27.159], [-13.169, 12.801, 27.159], [-7.111, 10.52, 27.159], [-9.086, 12.573, 27.159], [-11.062, 14.626, 27.159], [-5.004, 12.345, 27.159], [-6.979, 14.398, 27.159]]}, "structure_relaxed_by_DFT": {"cell_angstrom": [[4.346, 7.527, 0.0], [-10.14, 2.509, 0.0], [0.0, 0.0, 32.659]], "elements": ["Re", "Re", "Re", "Re", "Re", "Re", "Re", "Re", "Re", "Re", "Re", "Re", "B", "B", "B", "B", "B", "B", "B", "B", "B", "B", "B", "B", "B", "B", "B", "B", "B", "B", "B", "B", "B", "B", "B", "B", "Re", "Re", "Re", "Re", "Re", "Re", "Re", "Re", "Re", "Re", "Re", "Re", "B", "B", "B", "B", "B", "B", "B", "B", "B", "B", "B", "B", "B", "B", "B", "B", "B", "B", "B", "B", "B", "B", "B", "B", "Re", "Re", "Re", "Re", "Re", "Re", "Re", "Re", "Re", "Re", "Re", "Re", "B", "B", "B", "B", "B", "B", "B", "B", "B", "B", "B", "B", "B", "B", "B", "B", "B", "B", "B", "B", "B", "B", "B", "B", "Re", "Re", "Re", "Re", "Re", "Re", "Re", "Re", "Re", "Re", "Re", "Re", "B", "B", "B", "B", "B", "B", "B", "B", "B", "B", "B", "B", "B", "B", "B", "B", "B", "B", "B", "B", "B", "B", "B", "B", "Ag", "Ag", "Ag", "Ag", "Ag", "Ag", "Ag", "Ag", "Ag", "Ag", "Ag", "Ag", "Ag", "Ag", "Ag", "Ag", "Ag", "Ag", "Ag", "Ag", "Ag", "Ag", "Ag", "Ag", "Ag", "Ag", "Ag", "Ag", "Ag", "Ag", "Ag", "Ag", "Ag", "Ag", "Ag", "Ag", "Ag", "Ag", "Ag", "Ag", "Ag", "Ag", "Ag", "Ag"], "positions_angstrom": [[-5.886, 6.712, 18.248], [-2.929, 6.689, 18.29], [0.054, 6.674, 18.265], [-7.247, 4.098, 18.247], [-4.384, 4.217, 18.268], [-1.42, 4.192, 18.297], [1.524, 4.189, 18.249], [-4.398, 9.174, 18.255], [-5.774, 1.621, 18.266], [-2.892, 1.713, 18.269], [0.022, 1.698, 18.257], [2.88, 6.766, 18.247], [-7.242, 5.802, 16.828], [-4.371, 5.866, 16.856], [-1.448, 5.863, 16.873], [-8.698, 3.32, 16.836], [-5.784, 3.312, 16.847], [-2.901, 3.381, 16.869], [0.02, 3.363, 16.854], [-5.819, 8.365, 16.835], [-2.905, 8.351, 16.859], [0.019, 8.355, 16.852], [-1.443, 0.882, 16.842], [1.47, 5.853, 16.836], [-5.808, 6.687, 16.117], [-2.902, 6.683, 16.143], [0.006, 6.685, 16.131], [-7.241, 4.149, 16.118], [-4.352, 4.188, 16.134], [-1.442, 4.192, 16.147], [1.461, 4.18, 16.118], [-4.353, 9.183, 16.122], [-5.79, 1.65, 16.132], [-2.9, 1.697, 16.134], [0.01, 1.688, 16.124], [2.896, 6.717, 16.118], [-7.243, 5.84, 14.597], [-4.35, 5.858, 14.607], [-1.45, 5.857, 14.614], [-8.695, 3.338, 14.598], [-5.79, 3.334, 14.604], [-2.897, 3.358, 14.612], [0.002, 3.355, 14.606], [-5.802, 8.364, 14.596], [-2.898, 8.358, 14.608], [0.006, 8.362, 14.605], [-1.449, 0.853, 14.601], [1.453, 5.856, 14.598], [-5.796, 6.69, 13.098], [-2.897, 6.69, 13.102], [0.001, 6.691, 13.101], [-7.241, 4.174, 13.098], [-4.346, 4.183, 13.102], [-1.448, 4.186, 13.102], [1.451, 4.182, 13.098], [-4.346, 9.196, 13.099], [-5.792, 1.668, 13.101], [-2.897, 1.679, 13.101], [0.002, 1.677, 13.099], [2.897, 6.697, 13.097], [-7.243, 5.852, 12.368], [-4.346, 5.855, 12.372], [-1.448, 5.856, 12.376], [-8.692, 3.344, 12.368], [-5.792, 3.343, 12.371], [-2.897, 3.349, 12.374], [0.0, 3.348, 12.371], [-5.796, 8.364, 12.367], [-2.897, 8.363, 12.373], [0.002, 8.364, 12.371], [-1.449, 0.841, 12.369], [1.45, 5.856, 12.368], [-5.794, 6.691, 10.878], [-2.897, 6.691, 10.878], [0.0, 6.691, 10.878], [-7.243, 4.182, 10.878], [-4.346, 4.182, 10.878], [-1.449, 4.182, 10.878], [1.449, 4.182, 10.878], [-4.346, 9.2, 10.878], [-5.794, 1.673, 10.878], [-2.897, 1.673, 10.878], [0.0, 1.673, 10.878], [2.897, 6.691, 10.878], [-7.243, 5.854, 9.368], [-4.346, 5.854, 9.368], [-1.448, 5.854, 9.368], [-8.691, 3.345, 9.368], [-5.794, 3.345, 9.368], [-2.897, 3.345, 9.368], [0.0, 3.345, 9.368], [-5.794, 8.363, 9.368], [-2.897, 8.363, 9.368], [0.0, 8.363, 9.368], [-1.448, 0.836, 9.368], [1.449, 5.854, 9.368], [-5.794, 6.69, 8.676], [-2.897, 6.69, 8.676], [0.0, 6.69, 8.676], [-7.243, 4.182, 8.676], [-4.345, 4.182, 8.676], [-1.448, 4.182, 8.676], [1.449, 4.182, 8.676], [-4.345, 9.2, 8.676], [-5.794, 1.672, 8.676], [-2.897, 1.672, 8.676], [0.0, 1.672, 8.676], [2.898, 6.69, 8.676], [-7.242, 5.854, 7.167], [-4.345, 5.854, 7.167], [-1.448, 5.854, 7.167], [-8.691, 3.345, 7.167], [-5.794, 3.345, 7.167], [-2.896, 3.345, 7.167], [0.001, 3.345, 7.167], [-5.794, 8.363, 7.167], [-2.896, 8.363, 7.167], [0.001, 8.363, 7.167], [-1.448, 0.836, 7.167], [1.45, 5.854, 7.167], [-7.242, 7.526, 5.5], [-4.345, 7.526, 5.5], [-1.448, 7.526, 5.5], [-8.691, 5.017, 5.5], [-5.794, 5.017, 5.5], [-2.896, 5.017, 5.5], [0.001, 5.017, 5.5], [-5.794, 10.036, 5.5], [-7.242, 2.508, 5.5], [-4.345, 2.508, 5.5], [-1.448, 2.508, 5.5], [1.45, 7.526, 5.5], [1.45, 4.181, 5.547], [-5.793, 6.69, 5.547], [-2.896, 6.69, 5.547], [0.001, 1.672, 5.547], [-7.242, 4.181, 5.547], [-4.345, 4.181, 5.547], [-1.448, 4.181, 5.547], [2.898, 6.69, 5.547], [-4.345, 9.199, 5.547], [-5.793, 1.672, 5.547], [-2.896, 1.672, 5.547], [0.001, 6.69, 5.547], [-13.184, 11.001, 20.649], [-5.011, 10.451, 20.693], [-7.04, 8.192, 20.726], [-9.127, 10.402, 20.691], [-11.291, 13.04, 20.657], [-13.216, 15.22, 20.718], [-7.082, 12.288, 20.689], [-8.845, 14.329, 20.717], [-14.963, 8.869, 20.71], [-5.295, 14.412, 20.744], [-11.463, 8.893, 20.685], [-13.25, 8.934, 22.892], [-15.212, 10.953, 22.797], [-7.243, 6.659, 22.981], [-9.268, 8.689, 22.868], [-11.219, 10.817, 22.773], [-13.185, 12.886, 22.811], [-7.086, 10.422, 22.796], [-9.083, 12.492, 22.809], [-11.024, 14.645, 22.884], [-5.048, 12.368, 22.824], [-7.034, 14.376, 22.901], [-13.235, 10.864, 24.972], [-5.07, 10.407, 24.972], [-7.177, 8.583, 24.972], [-9.153, 10.636, 24.972], [-11.128, 12.688, 24.972], [-13.103, 14.741, 24.972], [-7.046, 12.46, 24.972], [-9.021, 14.513, 24.972], [-15.342, 9.039, 24.972], [-4.938, 14.285, 24.972], [-11.26, 8.811, 24.972], [-13.301, 8.925, 27.009], [-15.276, 10.978, 27.009], [-7.243, 6.644, 27.009], [-9.218, 8.697, 27.009], [-11.194, 10.75, 27.009], [-13.169, 12.802, 27.009], [-7.111, 10.521, 27.009], [-9.087, 12.574, 27.009], [-11.062, 14.627, 27.009], [-5.004, 12.346, 27.009], [-6.98, 14.399, 27.009]]}, "work_of_adhesion_is_capped": "The calculated work to part is larger than the metal's own work of cohesion, so the work of adhesion is the latter. The work to part is the interface's, and a margin of under about 0.1 J/m² doesn't settle which would break first.", "run_times": ["search of a film's placings with PET-MAD (188 atoms): 153 s on 16 vCPUs (AMD EPYC).", "r²SCAN+rVV10 relaxation of a slab, 5 runs (44 to 188 atoms): 61 to 662 s each on 16 vCPUs (AMD EPYC, Intel Xeon)."]}